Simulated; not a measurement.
{"formula": "NaBrO3", "space_group": "P2_13", "property": "the elastic constants, and the bulk, shear and Young's moduli", "method": {"name": "small strains, starting from the crystal as relaxed in vdW-DF2", "program": "VASP 6.6.1", "run_in": "vdW-DF2", "as_run": ["VASP strained the relaxed crystal, in vdW-DF2."], "in_general": "The cell is strained slightly along each independent direction, its atoms are relaxed, and the elastic constants are read from the stresses, in the ground state's own method and magnetic order. The moduli are Hill's means for a dense polycrystal at 0 K. They say how a perfect crystal gives at first, and nothing of when it yields or breaks. Our DFT code, VASP or ABINIT gives the forces and stresses, and our own scripts fit the constants to them. Outside our DFT code they also relax the atoms, and they correct VASP's stress for its cutoff."}, "notes": ["VASP strained the relaxed crystal, in vdW-DF2."], "values": {"bulk_modulus_in_GPa": 32, "shear_modulus_in_GPa": 18, "Young's_modulus_in_GPa": 46}, "structure": {"cell": {"a": 6.795}, "sites": [["Na", "4a", 0.0772, 0.0772, 0.0772], ["Br", "4a", 0.4051, 0.4051, 0.4051], ["O", "12b", 0.0081, 0.2169, 0.3971]], "relaxed_in": "vdW-DF2", "starting_structure": "a measured one from the Crystallography Open Database"}, "notes_on_the_results": {"notes": ["Elastic constants in GPa (atoms relaxed under strains of about 1%): C₁₁ = 60.0, C₁₂ = 17.6, C₄₄ = 16.9.", "A polycrystal, by Hill's mean: bulk modulus 31.7 GPa, shear modulus 18.5 GPa, Young's modulus 46.5 GPa, Poisson's ratio 0.26."]}, "run_times": {"this_calculation": ["The learned potential PET-OMat, finite-difference Hessian to precondition DFT's relaxation, 3 runs (20 atoms): 13 to 16 s each on 4 vCPUs (AMD EPYC), summing to 42 s.", "VASP, vdW-DF2 relaxation in a fixed cell for the elastic constants, 3 runs (20 atoms, 54 k-points): from 58 s (2 steps) to 4.8 min (5 steps) on 32 vCPUs, summing to 7.9 min.", "Together these used 4.3 vCPU-hours."]}}